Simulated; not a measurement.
{"formula": "Sr2MgPtO6", "space_group": "Fm-3m", "property": "magnetocrystalline anisotropy and orbital moments", "method": {"name": "r²SCAN with spin–orbit coupling, by second variation with a local stand-in for r²SCAN's exchange–correlation kernel in the spins' response", "program": "dft", "known_error": "On 20 ferromagnetic metals in our tests, given their measured structures and orders, it had the measured easy direction for 15 and the anisotropy constant within a factor of two for 10, but another order can reverse its sign."}, "notes": ["These values belong to the calculated collinear order, which may well not be the real one, and another order would have others.", "The finest k-mesh has 1,568 points, with 139 empty bands and a smearing of 0.1 eV.", "In the calculated order, spins are opposed in half of the Pt–Pt pairs at 5.58 Å and in all at 7.89 Å. The real crystal's pattern can be another.", "The remaining notes are on the crystal's structure and ground state.", "Without a U, r²SCAN can turn an insulating oxide or halide with moments into a metal.", "The magnetic orders were compared without spin–orbit coupling, which is strong on Pt, and can change which is lowest.", "r²SCAN can give a metal moments that are too large, or that the real one lacks, and can choose the wrong order."], "caution": "The crystal's structure or ground state is in some doubt; see the notes after the results.", "structure": {"cell": {"a": 7.891}, "sites": [["Sr", "8c", 0.25, 0.25, 0.25], ["Mg", "4a", 0, 0, 0], ["Pt", "4b", 0.5, 0.5, 0.5], ["O", "24e", 0.255, 0, 0]], "relaxed_in": "r²SCAN", "starting_structure": "a calculated one from the Open Quantum Materials Database"}, "values": {"anisotropy_constant_MJ_per_m3": null}, "ground_state": {"method": "r²SCAN", "program": "dft", "energy_above_hull_meV_per_atom": 1, "magnetic_order": "antiferromagnetic"}, "notes_on_the_results": {"notes": ["None of the figures below is given as a value, since it is an oxide or a halide that comes out as a metal, which is often false and then spoils the anisotropy.", "Spin–orbit coupling is added to the collinear state by second variation. In r²SCAN the spin moments within atomic spheres are Pt ±0.50, O ±0.13 μB.", "The easy axis comes out as [1 1 −1]. Spins at right angles to it, along [1 −1 0], cost 1.12 meV per magnetic atom more, so K = 1.45 MJ/m³, to within about 0.39 from the k-points and their smearing. The order has less symmetry than the crystal, and this is for the domain whose spins are reversed by the shortest step along [110] and kept by that along [011].", "Orbital moments within atomic spheres, in second variation, with the spins along [1 1 −1] and then along [1 −1 0], and positive where parallel to the atom's spin: Pt 0.140 and 0.139; O 0.018 and 0.019 μB.", "The remaining notes are on the crystal's structure and ground state.", "Spin–orbit coupling takes the ground state's density of states at the Fermi level from 0.32 to 0.41 per eV per atom.", "By the formula's charges, its Pt has four 5d electrons, and in an octahedron spin–orbit coupling usually leaves such an ion with no moment (J = 0). So the real crystal may well have no moments on Pt, and no order of them. In our tests K₂OsBr₆ and Ba₂YIrO₆ kept their moments even with the coupling, though both are really non-magnetic (Warzanowski et al., doi:10.1103/PhysRevB.108.125120, 2023; and Hammerath et al., arXiv:1707.06027, 2017).", "Spin–orbit coupling takes the ground state's largest spin moment from 0.49 to 0.33 μB."]}, "run_times": {"this_property": ["r²SCAN single point with force-theorem magnetic anisotropy, 2 runs (20 atoms, 196 k-points, spin-polarised): 49 s and 2.9 min (1,568-point k-mesh for the non-self-consistent bands) on 16 vCPUs (Intel Xeon).", "pymatgen, Ewald sums of magnetic dipoles: 1 s on 4 vCPUs (AMD EPYC).", "Together these used 59 vCPU-minutes."]}}